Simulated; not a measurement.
{"formula": "LaAg2PuO2Se2", "space_group": "P4mm", "property": "effective masses", "method": {"name": "r²SCAN without spin–orbit coupling or phonons, as the bare bands' conductivity masses, averaged over each edge's carriers at 300 K", "program": "The DFT code and BoltzTraP2 26.3.1"}, "notes": ["A carrier's mass is the harmonic mean over directions.", "The distance to the next band is the least at one k-point, among the states within 0.1 eV of the edge.", "The masses are averaged over magnetic domains.", "The moments are held in their order, which a real crystal may have lost at 300 K. Another order, even of nearly the same energy, can halve or double a heavy mass.", "Values are capped at 50 mₑ. A heavier mass is only rough, and the interpolation's noise can make it far too light.", "In reality an actinide's 5f bands are much changed by spin–orbit coupling and by correlation, which are left out, so the figures for any edge that is made of them are only a rough guide.", "The remaining notes are on the crystal's structure and ground state.", "A partly filled 5f shell has several states in r²SCAN, and a calculation can end in one that is up to 0.1 eV per atom above the lowest, with another gap and another ranking of the magnetic orders.", "r²SCAN puts the filled 5f levels of plutonium too high and the empty ones too low, so the real gap may be much wider than r²SCAN's.", "The ground state's two gaps alone don't show whether spin–orbit coupling has inverted the bands.", "With spin–orbit coupling a gap in r²SCAN is usually too narrow, unless the bands are inverted, so it needn't be nearer the real one than the gap without.", "r²SCAN can choose the wrong magnetic order, or give one to a crystal that really has none."], "caution": "Some of these results are doubtful; see the notes after them.", "values": {"electron_mass_mₑ": 2.7, "electron_masses_by_direction_mₑ": {"in the ab plane": 1.9, "along c": 30}, "electron_density_of_states_mass_mₑ": 3.2, "effective_density_of_conduction_states_at_300_K_per_cm3": 1.4e+20, "distance_to_the_next_conduction_band_of_its_spin_eV": 0.06, "hole_mass_mₑ": "over 50", "hole_masses_by_direction_mₑ": {"in the ab plane": 47, "along c": "over 50"}, "hole_density_of_states_mass_mₑ": 26, "effective_density_of_valence_states_at_300_K_per_cm3": 3.3e+21, "distance_to_the_next_valence_band_of_its_spin_eV": 0.0}, "structure": {"cell": {"a": 4.079, "c": 9.404}, "sites": [["Ag", "2c", 0.5, 0, 0], ["La", "1a", 0, 0, 0.3756], ["Pu", "1b", 0.5, 0.5, 0.6318], ["O", "2c", 0.5, 0, 0.509], ["Se", "1a", 0, 0, 0.8021], ["Se", "1b", 0.5, 0.5, 0.2028]], "relaxed_in": "r²SCAN", "starting_structure": "a calculated one from the Open Quantum Materials Database"}, "ground_state": {"method": "r²SCAN", "program": "dft", "energy_above_hull_meV_per_atom": 24, "magnetic_order": "antiferromagnetic"}, "notes_on_the_results": {"notes": ["Spin–orbit coupling, which is left out, takes much of r²SCAN's gap, so the real masses may be far from these, and even several times lighter.", "Holes: 47.4 mₑ in the ab plane and 60 along c, with a harmonic mean of 51. Their density-of-states mass, with all bands and valleys, is 26.1 mₑ. At the edge's own wavevector, the next band of its spin lies 0.20 eV lower. Among the states within 0.1 eV of the edge, that vertical distance falls to zero.", "HSE06 puts a band edge in another valley, so the masses may differ from these.", "The gap of these bands, 0.58 eV, is well under HSE06's, 1.77, so their edges may be other states than the real ones, or have other shapes.", "The magnetic cell is twice as large as the crystal's primitive cell. That folds the bands, so the next band can be the same one, brought from another wavevector.", "The remaining notes are on the crystal's structure and ground state.", "The ground state's moments on plutonium are the spins alone, without the orbital moments that spin–orbit coupling brings. The real moments on plutonium, and their order, may be quite different, or they may vanish."], "on_the_method": {"known_error": "We have no test on magnets or on bands as narrow as its holes', whose masses depend strongly on the functional, and whose real carriers often hop as small polarons."}}, "run_times": {"this_property": ["r²SCAN single point with band energies, 7 runs (16 atoms, 120 k-points, spin-polarised): from 12 min (bands at 52 k-points) to 22 min (bands at 247 k-points) on 16 vCPUs (Intel Xeon), summing to 1.8 h.", "BoltzTraP2, band interpolation and Boltzmann transport (16 atoms, 10 bands, 466 irreducible k-points): 15 s on 4 vCPUs (AMD EPYC).", "Together these used 30 vCPU-hours."]}}